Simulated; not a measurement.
{"formula": "NbCo2B4", "space_group": "Immm", "property": "electric field gradients and quadrupole couplings", "method": {"name": "r²SCAN", "program": "dft", "known_error": "In our tests on 74 crystals, 83 quadrupole couplings of various elements lay typically 10% from the measured ones, and within 25% four times in five, though small ones can be far off."}, "notes": ["The gradients are for atoms at rest. Vzz is the tensor's principal value of largest size. A coupling is the size of eQVzz/h, for the isotope's tabulated quadrupole moment Q (Stone, IAEA, INDC(NDS)-0833, 2021). A site's number counts its element's sites in the structure's order.", "The remaining notes are on the crystal's structure and ground state.", "r²SCAN puts the magnetic metals Cr, Fe and Co too low in energy beside many of their compounds, so one that has been made can seem unstable, most of all where that element is among its competing phases."], "caution": "Some of these results are doubtful; see the notes after them.", "structure": {"cell": {"a": 3.032, "b": 3.12, "c": 12.399}, "sites": [["Nb", "2a", 0, 0, 0], ["Co", "4j", 0.5, 0, 0.1867], ["B", "4i", 0, 0, 0.4239], ["B", "4j", 0.5, 0, 0.3476]], "relaxed_in": "r²SCAN", "starting_structure": "a calculated one, made by putting other elements into a structure from the Materials Project or the Crystallography Open Database and relaxing it with the learned potential PET-OMat"}, "values": {"sites": {"Nb": {"Vzz_1e21_V_per_m2": -4.21, "asymmetry": 0.04, "isotope": "93Nb", "quadrupole_coupling_size_MHz": 32.6, "highest_NQR_line_MHz": 5.43}, "Co": {"Vzz_1e21_V_per_m2": -1.72, "asymmetry": 0.91, "isotope": "59Co", "quadrupole_coupling_size_MHz": 17.5, "highest_NQR_line_MHz": 3.41}, "B1": {"Vzz_1e21_V_per_m2": 0.36, "asymmetry": 0.47, "Vzz_axis": "along c (towards a neighbouring B)", "isotope": "11B", "quadrupole_coupling_size_MHz": 0.35, "highest_NQR_line_MHz": 0.181}, "B2": {"Vzz_1e21_V_per_m2": -0.36, "asymmetry": 1.0, "isotope": "11B", "quadrupole_coupling_size_MHz": 0.353, "highest_NQR_line_MHz": 0.203}}}, "ground_state": {"method": "r²SCAN", "program": "dft", "energy_above_hull_meV_per_atom": 10, "magnetic_order": "none"}, "notes_on_the_results": {"notes": ["By Löwdin's projections, B1's p orbital along the axis of Vzz holds 0.84 electrons, and the two across it 0.91 each on average; B2's p orbital along the axis of Vzz holds 0.93 electrons, and the two across it 0.87 each on average. These counts move charge from anions to cations, so they compare only between sites with like neighbours, and to about 0.03 electron. In our tests an imbalance of under 0.2 electron followed the gradient poorly.", "At Nb and Co, a coarser mesh of k-points may change the gradient by up to a quarter, or by 0.04 × 10²¹ V/m² where it is small.", "Where the asymmetry is near 1, Vzz's sign and axis say little."]}, "run_times": {"this_property": ["r²SCAN single point with electric field gradients, 2 runs (7 atoms): 7 s (3,087 k-points) and 14 s (6,561 k-points) on 16 vCPUs (AMD EPYC).", "r²SCAN single point (7 atoms, 1,600 k-points): 19 s on 4 vCPUs (AMD EPYC).", "Together these used 6.9 vCPU-minutes."]}}